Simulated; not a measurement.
{"series": "Decomposition of Co(L)2 in the gas", "what_changes": "the ligand L", "about": "These values are gathered from the members' own records, and the series may have further members that aren't given here. A pair of members is compared in the methods that have both. The methods disagree on it if two put it in opposite orders, each by more than any stated margin, and it's otherwise too close to tell if one is within that margin. Signs are counted likewise. A percentage is null where the mean size is within the margin. Agreement between methods doesn't show that they're right.", "quantities": [{"quantity": "log10 of the forward rate per second of the first step of decomposition, or of a ceiling on it, at 300 °C", "methods_and_checks": ["Single points in Gaussian bases in the DFT code, on PBE0-D3(BJ) structures, for the single steps that a search with the learned potential OrbMol-v2 found likeliest. Saddles have transition-state theory's rates, and bonds that break without one a ceiling, from rejoining at every collision. The rates are for 10 Pa of the vapour in 100 Pa of N2, and are forward ones alone, so less is lost where the products rejoin. Surfaces, chains and routes of several steps aren't counted, and can be far faster. Against 5 measured rates of silanes' and aluminium alkyls' eliminations at high pressure, the rates were off by a mean factor of 18.1 in ωB97M-V, 19.8 in PBE0-D3(BJ) and 86.0 in r²SCAN-D4. As free-energy barriers, in ωB97M-V, 8 differences between them of over 0.2 eV (0.68 on average) were 29% off, and 100% had the right sign. So ωB97M-V missed our pass mark (tenfold, with differences under 50% off and 85% right in sign). No transition metal's rate was checked, nor the slowing at low pressure."], "members": [{"member": "Co(EtCp)2", "note": "In ωB97M-V at 300 °C the fastest is Co(EtCp)2 → Co(cyclo[C(CH2)CHCHCHCH])(EtCp) + CH3, which has only a ceiling. It's for single molecules, with no oligomer counted. Its own record has doubts.", "ωB97M-V": -8.6, "PBE0-D3(BJ)": -7.0, "r²SCAN-D4": -2.0, "ωB97M(2)": 1.6}, {"member": "Co(Me-amd)2", "note": "In ωB97M-V at 300 °C the fastest is Co(Me-amd)2 → CoH(Me-amd) + CH3NC(CH3)NCH2, which has only a ceiling. It's for single molecules, with no oligomer counted. Its own record has doubts.", "ωB97M-V": -3.3, "PBE0-D3(BJ)": -4.4, "r²SCAN-D4": -3.6, "ωB97M(2)": -4.0}, {"member": "Co(acac)2", "note": "In ωB97M-V at 300 °C the fastest is Co(acac)2 → Co(acac)(CH3) + CH3C(O)CHCO, which has only a ceiling. It's for single molecules, with no oligomer counted. Its own record has doubts.", "ωB97M-V": -8.4, "PBE0-D3(BJ)": -8.6, "r²SCAN-D4": -6.2, "ωB97M(2)": -8.0}, {"member": "Co(iPr-amd)2", "note": "In ωB97M-V at 300 °C the fastest is Co(iPr-amd)2 → CoH(iPr-amd) + CH3CH(CH3)NC(CH3)NC(CH3)CH3, which has the rate of its saddle. It's for single molecules, with no oligomer counted. Its own record has doubts.", "ωB97M-V": -2.3, "PBE0-D3(BJ)": -2.0, "r²SCAN-D4": -0.9, "ωB97M(2)": -2.5}, {"member": "Co(iPr-dad)2", "note": "In ωB97M-V at 300 °C the fastest is Co(iPr-dad)2 → Co(CH3CH(CH3)NCHCHNCHCH3)(iPr-dad) + CH3, which has only a ceiling. It's for single molecules, with no oligomer counted. Its own record has doubts.", "ωB97M-V": -0.4, "PBE0-D3(BJ)": 0.3, "r²SCAN-D4": 1.6, "ωB97M(2)": -0.5}, {"member": "CoCl2", "note": "In ωB97M-V at 300 °C the fastest is CoCl2 → CoCl + Cl, which has only a ceiling. Each channel is weighted by the share of the formula units that are in its reactant. Its own record has doubts.", "ωB97M-V": -26.0, "PBE0-D3(BJ)": -26.8, "r²SCAN-D4": -27.6, "ωB97M(2)": -25.6, "CCSD(T)": -27.6}, {"member": "CoCp2", "note": "In ωB97M-V at 300 °C the fastest is CoCp2 → CoCp + Cp, which has only a ceiling. It's for single molecules, with no oligomer counted. Its own record has doubts.", "ωB97M-V": -11.6, "PBE0-D3(BJ)": -11.4, "r²SCAN-D4": -15.3, "ωB97M(2)": -21.5, "CCSD(T)": -18.1}, {"member": "CoF2", "note": "In ωB97M-V at 300 °C the fastest is CoF2 → CoF + F, which has only a ceiling. It's for single molecules, with no oligomer counted. Its own record has doubts.", "ωB97M-V": -35.7, "PBE0-D3(BJ)": -35.9, "r²SCAN-D4": -36.5, "ωB97M(2)": -35.5, "CCSD(T)": -38.8}, {"member": "CoI2", "note": "In ωB97M-V at 300 °C the fastest is CoI2 → CoI + I, which has only a ceiling. It's for single molecules, with no oligomer counted. Its own record has doubts.", "ωB97M-V": -12.9, "PBE0-D3(BJ)": -14.9, "r²SCAN-D4": -15.7, "ωB97M(2)": -14.1, "CCSD(T)": -16.1}], "agreement": {"margin": 0.5, "all methods": {"on_each_member's_sign": {"agree": 7, "disagree": 1, "too_close_to_tell": 1}, "on_each_pair's_order": {"agree": 31, "disagree": 4, "too_close_to_tell": 1}}, "PBE0-D3(BJ) against ωB97M-V": {"on_each_member's_sign": {"agree": 8, "disagree": 0, "too_close_to_tell": 1}, "on_each_pair's_order": {"agree": 35, "disagree": 0, "too_close_to_tell": 1}, "mean_difference": -0.167, "mean_absolute_difference_as_percent_of_the_mean_size": 6.5, "mean_absolute_difference_in_changes_between_members_as_percent_of_their_mean_size": 9.5}, "r²SCAN-D4 against ωB97M-V": {"on_each_member's_sign": {"agree": 8, "disagree": 0, "too_close_to_tell": 1}, "on_each_pair's_order": {"agree": 33, "disagree": 1, "too_close_to_tell": 2}, "mean_difference": 0.333, "mean_absolute_difference_as_percent_of_the_mean_size": 19.6, "mean_absolute_difference_in_changes_between_members_as_percent_of_their_mean_size": 28.0}, "ωB97M(2) against ωB97M-V": {"on_each_member's_sign": {"agree": 7, "disagree": 1, "too_close_to_tell": 1}, "on_each_pair's_order": {"agree": 31, "disagree": 4, "too_close_to_tell": 1}, "mean_difference": -0.1, "mean_absolute_difference_as_percent_of_the_mean_size": 21.3, "mean_absolute_difference_in_changes_between_members_as_percent_of_their_mean_size": 37.4}, "CCSD(T) against ωB97M-V": {"on_each_member's_sign": {"agree": 4, "disagree": 0}, "on_each_pair's_order": {"agree": 5, "disagree": 1}, "mean_difference": -3.6, "mean_absolute_difference_as_percent_of_the_mean_size": 16.7, "mean_absolute_difference_in_changes_between_members_as_percent_of_their_mean_size": 17.3}}}]}